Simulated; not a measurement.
{"property": "migration barrier of a dopant or an impurity", "host": "HfO2", "host_structure": "polar orthorhombic", "guest": "Be", "defect": "interstitial Be", "charge": 2, "unpaired_electrons": 0, "choice_of_charge": "Only this charge was tried. It needn't be the stable one at a given Fermi level.", "definition": "The highest point of the lowest path that was found on which the guest can travel without end in at least one direction, counted from the defect's lowest form (a form is a relaxed local minimum), at a fixed charge and spin. As for diffusion in equilibrium, the path needn't pass through that form, though a guest that starts there has to get out of it first. The guest may take a host atom's site while that atom stays beside it (within 3.3 Å for the lowest form, unless the path has a lower one, and about 4.7 Å on the way, or 0.3 Å more in the larger cell). It leaves out the energy to form the defect, and any trapping at others.", "method": "Plane-wave PAW DFT in our DFT code, on the host's r²SCAN lattice, with the supercell fixed and all atoms free. Forms were relaxed from many starts and joined by climbing-image elastic bands, in r²SCAN at 420 eV, in 96 sites with one mean-value k-point. The search then went on from its low forms and hops in 288 sites with the Γ point. In all it took 118 relaxations and 98 bands in r²SCAN. r²SCAN's barrier is from single points on the deciding structures, at 520 eV with one mean-value k-point. HSE06's adds to each of those the change from r²SCAN to HSE06 in the 96-site cell, where both relaxed the forms and the bands. HSE06 had no search of its own. The barrier has no spin polarisation. Single points at 420 eV, with the searches' k-points, then tested the lowest form and the highest saddle against r²SCAN's triplet and, if that lay under 2.5 eV above, against a start with opposite spins. Warnings about magnetism can come from those. A charged cell has a uniform background, and no correction, which would nearly cancel in a barrier. There is no zero-point, thermal, spin–orbit or added dispersion term.", "known_errors": "Against measured barriers of interstitials, r²SCAN missed 13 in covalent semiconductors, mostly silicon, by 0.11 eV on average (at worst 0.75 too low); 5 of H, Li and He in TiO₂, SnO₂ and In₂O₃ by 0.42 eV on average (at worst 1.15 too low); and 10 loosely measured ones, most in nitrides, by 0.43 eV on average (at worst 1.15 too low). HSE06 did about as well. None was of a halogen or in HfO₂, ZrO₂ or Al₂O₃, and a measured barrier can include trapping or be along a harder direction. The search can miss a lower form or path. A second one, with other random starts and twice the effort, moved 3 of 97 barriers by over 0.1 eV. VASP, on the same structures, came within 0.02 eV of 18 r²SCAN barriers of closed-shell defects in hosts with a gap, on average, and 0.11 at worst.", "migration_barrier_eV": {"r2SCAN": 0.85, "HSE06": 0.87}, "r2SCAN_barrier_is_for_travel": "along [0 0 1]", "directions": {"about": "These are r²SCAN's as relaxed, and those by extent count from form A. Directions and planes are in the conventional cell, and stand for their equivalents, which together may span more dimensions than one path does. All but the lowest had a lighter search, and so are upper bounds.", "r2SCAN_barriers_by_extent_of_travel_eV": {"along [0 0 1]": 0.85, "within the (0 1 0) plane": 1.23, "in all three dimensions": 2.81}}, "path": {"about": "Structures and energies here are r²SCAN's as relaxed, before the final single points, and energies count from form A. A letter stands for all of a form's copies by symmetry, and a hop may be taken either way. Up to five of the lowest forms are listed, with those on the path. Other atoms than those named may lie well off their sites.", "forms": {"A": {"r2SCAN_energy_eV": 0.0, "is": "Be between the sites. Nearest to the guest are 4 O at 1.55 to 1.70 Å."}, "B": {"r2SCAN_energy_eV": 0.2, "is": "Be between the sites. Nearest to the guest are 4 O at 1.60 to 1.66 Å."}, "C": {"r2SCAN_energy_eV": 0.37, "is": "Be between the sites. Nearest to the guest are 4 O at 1.51 to 1.71 Å."}, "D": {"r2SCAN_energy_eV": 0.73, "is": "Be between the sites. Nearest to the guest are 4 O at 1.59 to 1.74 Å."}, "E": {"r2SCAN_energy_eV": 0.8, "is": "Be between the sites. Nearest to the guest are 4 O at 1.58 to 1.74 Å."}}, "hops": [{"hop": 1, "between": ["B", "A"], "largest_moves": "Be by 2.2 Å", "r2SCAN_energies_along_it_eV": [0.2, 0.85, 0.47, 0.42, 0.3, 0.16, 0.0], "is_the_highest": true}, {"hop": 2, "between": ["B", "A"], "largest_moves": "Be by 0.8 Å", "r2SCAN_energies_along_it_eV": [0.2, 0.29, 0.2, 0.05, 0.0]}], "a_sequence_of_hops_that_repeats": [1, 2], "at_the_highest_saddle": "Nearest to the guest are 3 O at 1.49 to 1.57 Å."}, "r2SCAN_as_relaxed_by_sites_in_the_supercell_eV": {"96": 0.83, "288": 0.85, "96, for the larger cell's form and saddle": 0.83}, "structures": {"about": "The cells are the host's r²SCAN ones. The atoms are those within 4.5 Å of the guest, in Å from it, as r²SCAN relaxed them. The saddle needn't lie beside the lowest form.", "space_group": "Pca2_1 (29)", "conventional_cell_ang": [[5.246, 0.0, 0.0], [0.0, 5.03, 0.0], [0.0, 0.0, 5.059]], "supercell_ang": [[10.493, 0.0, 10.118], [10.493, 0.0, -10.118], [0.0, 15.091, -10.118]], "lowest_form": ["Be 0.00 0.00 0.00", "O 1.37 0.65 -0.31", "O -0.37 -1.18 -1.03", "O -1.05 1.23 -0.30", "O -0.48 -0.94 1.33", "Hf -2.34 -0.27 0.34", "Hf 1.00 -0.32 -2.42", "O 0.12 1.51 2.17", "Hf 0.64 2.55 0.34", "Hf 0.66 -2.67 0.26", "O 2.19 -1.61 -1.03", "Hf 0.99 -0.23 2.82", "O 2.03 -1.65 1.53", "O 0.07 1.40 -2.94", "Hf 3.28 -0.31 0.28", "O -2.62 0.73 2.14", "O 2.73 0.72 2.10", "O -3.12 -1.66 -0.99", "Hf -1.69 2.40 -2.28", "O -1.15 -3.55 -0.42", "O -0.61 -1.26 -3.55", "Hf -1.68 -2.63 -2.27", "O -0.47 3.72 -0.99", "O -2.54 0.69 -2.93", "O -3.85 0.76 -0.46", "O -3.27 -1.66 1.57", "O 2.71 0.70 -2.96", "Hf -1.67 2.43 2.82", "O 0.07 -3.52 2.08", "O 2.17 3.36 -0.97", "O -0.62 3.81 1.53", "O -0.45 -1.25 3.98", "Hf -1.70 -2.64 2.83", "O 2.01 3.42 1.56", "O 4.06 1.41 -0.43", "O 2.03 -1.69 -3.58"], "highest_saddle": ["Be 0.00 0.00 0.00", "O 0.64 0.87 1.03", "O -0.62 0.73 -1.24", "O -0.09 -1.54 0.33", "O -2.05 0.15 0.93", "Hf -1.83 -0.99 -1.01", "O 1.88 0.17 -1.47", "Hf 1.17 2.01 -0.91", "Hf 1.56 -0.89 1.80", "O -0.07 -1.81 -2.17", "Hf -1.26 1.89 1.69", "O -0.15 3.20 0.39", "O 2.48 -2.22 0.43", "O 3.21 0.15 1.01", "O 0.04 -1.83 2.92", "Hf 1.07 -3.16 -0.90", "O -2.78 -2.22 0.36", "O -0.68 0.86 3.47", "O -3.37 0.14 -1.61", "Hf 1.38 -0.83 -3.39", "Hf -1.22 -3.18 1.69", "O 2.48 2.85 0.41", "O 0.00 3.17 -2.16", "Hf 3.69 -0.82 -0.84", "O 2.61 -2.16 -2.12", "O -2.80 2.84 0.42", "O 1.96 0.16 3.55", "Hf -1.25 1.88 -3.44", "O 0.52 0.89 -4.03", "O 0.53 -4.06 0.94", "O -2.75 -2.32 -2.22", "Hf -3.84 -0.82 1.68", "O -2.60 2.79 -2.11", "O 0.00 3.23 2.92", "O 2.66 2.86 -2.14", "O -0.72 -4.13 -1.55", "O -2.60 -2.18 2.91"]}, "warnings_in_any_run_including_those_set_aside": {"cutoff_below_recommended": "The cutoff of 420 eV is below the recommended 500 eV.", "changed_orbitals": "An atom's p, d or f electrons moved to other orbitals or atoms between two SCF runs.", "neb_end_point": "The first end point is at least 0.264 eV higher than another geometry on the same side of the energy maximum, so the barrier from this end point is underestimated.", "lost_moment": "An atom or the cell lost its initial magnetic moment."}, "run_times": ["a first look at one charge, with several r²SCAN relaxations side by side, in our DFT code (97 atoms): 287 s on 16 vCPUs (AMD EPYC).", "a stretch of the search, which is many r²SCAN relaxations and elastic bands, in our DFT code, 4 runs (97 to 289 atoms): 2,493 to 6,476 s each on 16 vCPUs (AMD EPYC).", "r²SCAN single point, in our DFT code, 2 runs (97 atoms): 37 to 41 s each on 16 vCPUs (AMD EPYC).", "r²SCAN single point, at the higher cutoff and on the finer mesh, in our DFT code, 3 runs (289 atoms): 195 to 258 s each on 16 vCPUs (AMD EPYC).", "relaxations in r²SCAN and then in HSE06, in our DFT code, 2 runs (97 atoms): 129 to 133 s each on 16 vCPUs (AMD EPYC).", "elastic bands in r²SCAN and then in HSE06, with their ends' relaxations, in our DFT code (97 atoms): 564 s on 16 vCPUs (AMD EPYC).", "HSE06 single point, in our DFT code (97 atoms): 97 s on 16 vCPUs (AMD EPYC).", "r²SCAN single points that test a closed shell against spin-polarised states, in our DFT code, 3 runs (97 to 289 atoms): 97 to 397 s each on 16 vCPUs (AMD EPYC)."]}